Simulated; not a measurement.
{"formula": "YSbS3", "space_group": "P2_1/m", "property": "point defect", "of": {"defect": "interstitial S"}, "method": {"name": "HSE06 supercell at one k-point, with the atoms held where r²SCAN+rVV10 left them after a search in PBEsol, and corrected for its size", "program": "VASP 6.6.1, with our DFT code for the band gap and the permittivities, our DFT code for the step to the valence-band top, and pydefect 0.10.1 for the correction", "known_error": "This sort of defect wasn't checked systematically, but donors' levels deeper than 0.1 eV were 0.3 eV from measured ones on average, and anion vacancies' 0.5 eV. Any check of this hybrid's levels against measurement, here or in the notes, used r²SCAN's step from the supercell's highest filled level to the valence-band top. None was repeated with the hybrid's own step, which is used here. That step is calculated in our DFT code, and is taken to be the same in VASP."}, "notes": ["Charges from 0 to −2 were calculated, in a supercell of 50 atoms whose images lie 11.0 Å apart. There, at one mean-value k-point, away from Γ, VASP relaxed nine defect structures with PBEsol, and then, with r²SCAN+rVV10, the best at each charge that the defect held. A relaxation stops, often at its first step in the second functional, once it is predicted to gain under 4 meV more in the first or 8 meV in the second, and that gain is counted. One that runs out of steps may have up to 50 meV left. The size correction (after Kumagai and Oba) uses a static permittivity of 14 to 41 by axis.", "Only its likeliest places were calculated, so a lower one may have been missed. Only the nearest neighbours are listed, so longer bonds may be left out.", "The remaining notes are on the crystal's structure and ground state.", "Without spin–orbit coupling, a narrow gap in r²SCAN+rVV10 of a compound of Sb, Te, Hg or Tl can be too wide as well as too narrow."], "caution": "The crystal's structure or ground state is in some doubt; see the notes after the results.", "structure": {"cell": {"a": 7.529, "b": 3.992, "c": 7.664, "beta": 94.54}, "sites": [["Y", "2e", 0.0853, 0.25, 0.241], ["Sb", "2e", 0.4096, 0.25, 0.8234], ["S", "2e", 0.1298, 0.25, 0.6258], ["S", "2e", 0.462, 0.25, 0.3345], ["S", "2e", 0.8115, 0.25, 0.9727]], "relaxed_in": "r²SCAN+rVV10", "starting_structure": "a calculated one from the Alexandria database"}, "values": {"host_band_gap_eV": 1.38, "stable_charges": [0, -2], "further_charges_may_be_stable": true, "transition_levels": [{"charges": "0/-2", "above_valence_band_eV": 0.57, "below_conduction_band_eV": 0.82}]}, "ground_state": {"method": "r²SCAN+rVV10", "program": "our DFT code", "energy_above_hull_meV_per_atom": 32, "magnetic_order": "none"}, "notes_on_the_results": {"notes": ["VASP then ran HSE06 on four of the defect's structures and on the perfect cell, with the atoms held. Those are the states that were stable in r²SCAN or might become so, and the hybrid hasn't tested any other charge. The valence-band top is the perfect cell's highest level, moved by HSE06's own step from its k-point to the true top, and the gap of 1.4 eV is HSE06's by our DFT code. These values leave out spin–orbit coupling, which narrows the ground state's gap by 0.02 eV. The step from the perfect cell's highest filled level to the valence-band top is 0.37 eV, by two HSE06 runs in our DFT code on r²SCAN+rVV10's structures: the perfect supercell at its one k-point, and the crystal's own cell on a k-mesh. Having only one k-point shifts that level, usually downwards through the exact exchange, and counting the step from it cancels that error.", "As the Fermi level rises through the gap, the defect's charge goes from 0 to −2. (0/−2) lies 0.57 eV above the valence-band top and 0.82 eV below the conduction-band bottom. It takes more than one electron at once (negative U), and there the charge −1 lies 0.14 eV higher. No positive state was found to be stable in the gap.", "Counting from the valence-band top, the study from r²SCAN+rVV10's energies, in the same gap, has (0/−2) at 0.56 eV.", "At a charge of −2, it has 1 Sb at 2.45 Å, 2 Y at 2.64 Å and 3 S at 2.82 to 2.98 Å. At a charge of 0, it has 1 S at 2.04 Å, and one S atom has moved 0.9 Å away from it.", "No run was made at a positive charge, since the search stops where PBEsol shows no level of the defect's own for more holes, so such a state isn't ruled out.", "The remaining notes are on the crystal's structure and ground state.", "The crystal's relaxation moved far from the starting structure.", "The crystal's strongest bonds, judged by their lengths, formed layers before its relaxation, and now form a three-dimensional network."]}, "run_times": {"this_property": ["Our DFT code, r²SCAN single point, 2 runs (10 atoms): 9 s (40 k-points) and 15 s (168 k-points) on 4 vCPUs (AMD EPYC).", "Our DFT code, r²SCAN single point with band energies (10 atoms, 40 k-points, bands at 93 k-points): 6 s on 16 vCPUs (AMD EPYC).", "Our DFT code, r²SCAN single point with band energies (10 atoms, 40 k-points, bands at 11 k-points): 7 s on 4 vCPUs (AMD EPYC).", "Our DFT code, HSE06 single point with band energies (10 atoms, 72 k-points, bands at 1 k-point): 77 s on 16 vCPUs (Intel Xeon).", "Our DFT code, r²SCAN single point with band energies (10 atoms, 96 k-points, bands at 4 k-points): 10 s on 4 vCPUs (Intel Xeon).", "Our DFT code, r²SCAN DFPT Γ-point phonons, permittivity and Born charges with their ground state (10 atoms, 90 k-points, further k-points of its own for the field's response): 66 s on 16 vCPUs (Intel Xeon).", "pydefect, finite-size charge corrections, 18 runs: 2 to 6 s each on 4 vCPUs, summing to 46 s.", "Our DFT code, HSE06 single point of the perfect supercell for the step to the valence-band top (50 atoms, 1 k-point): 14 s on 16 vCPUs (Intel Xeon).", "Our DFT code, HSE06 single point with band edges for the step to the valence-band top (10 atoms, 112 k-points): 18 s on 16 vCPUs (Intel Xeon).", "Its runs, timed or not, include those on the perfect crystal, and the semilocal search for the defect's structures."]}}